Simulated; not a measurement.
{"formula": "CuN3", "space_group": "I4_1/amd", "property": "Seebeck coefficient against doping and temperature", "of": {"carriers": "electrons"}, "method": {"name": "Boltzmann equation at a constant relaxation time, on HSE06's bands with spin–orbit coupling, as our own script fitted them to its levels and r²SCAN's", "program": "The DFT code and BoltzTraP2 26.3.1"}, "notes": ["BoltzTraP2 interpolated the bands from 120 k-points that symmetry leaves distinct, and misses further points near the edges by about 1 meV.", "Each mass is that of one parabolic band with as many electrons and the same conductivity or Seebeck coefficient.", "The values without an axis are for grains of all orientations side by side.", "While one sign of carrier conducts, the coefficient depends on how the relaxation time changes with energy, and not on its length. The second set of values has scattering in proportion to the density of states, which in doped crystals missed measurements by more, nearly always falling short, and sometimes had the wrong sign.", "Doping only moves the Fermi level in the static crystal's bands, which is crude at 10²¹ per cm³. Phonon drag and polarons are left out, and whether the crystal can be so doped or so heated isn't calculated.", "The remaining notes are on the crystal's structure and ground state.", "r²SCAN makes azides too stable beside N₂. So an azide can seem stable though the real one would release energy by giving off N₂."], "caution": "Some of these results are doubtful; see the notes after them.", "structure": {"origin_choice": 2, "cell": {"a": 7.915, "c": 5.811}, "sites": [["Cu", "8c", 0, 0, 0], ["N", "8d", 0, 0, 0.5], ["N", "16h", 0, 0.0653, 0.6824]], "relaxed_in": "r²SCAN+rVV10", "starting_structure": "a calculated one from the Materials Project"}, "values": {"net_doping_per_cm3": [1e+18, 1e+19, 1e+20, 1e+21], "seebeck_coefficient_microvolt_per_K": {"300 K": [-400, -212, -96, -62], "600 K": [-551, -359, -203, -111], "900 K": [-664, -467, -286, -146]}, "seebeck_coefficient_with_scattering_by_density_of_states_microvolt_per_K": {"300 K": [-340, -155, -3, 8], "600 K": [-442, -247, -70, 8], "900 K": [-524, -326, -139, -23]}, "seebeck_coefficient_by_axis_microvolt_per_K": {"a": {"300 K": [-398, -210, -100, -59], "600 K": [-553, -361, -205, -107], "900 K": [-664, -467, -285, -142]}, "c": {"300 K": [-401, -212, -93, -64], "600 K": [-550, -358, -202, -114], "900 K": [-664, -468, -286, -149]}}, "conductivity_over_relaxation_time_1e18_per_ohm_m_s": {"300 K": [0.069, 0.68, 5.5, 26], "600 K": [0.05, 0.49, 4.1, 25], "900 K": [0.034, 0.34, 3.1, 23]}, "conductivity_over_relaxation_time_by_axis_1e18_per_ohm_m_s": {"a": {"300 K": [0.037, 0.36, 2.9, 15], "600 K": [0.027, 0.26, 2.2, 13], "900 K": [0.018, 0.18, 1.7, 12]}, "c": {"300 K": [0.13, 1.3, 11, 50], "600 K": [0.097, 0.95, 7.9, 47], "900 K": [0.066, 0.66, 6.0, 44]}}, "fermi_level_above_the_conduction_band_bottom_eV": {"300 K": [-0.05, 0.02, 0.13, 0.28], "600 K": [-0.19, -0.06, 0.08, 0.25], "900 K": [-0.37, -0.19, 0.0, 0.22]}, "conductivity_mass_in_electron_masses": {"300 K": [0.41, 0.41, 0.51, 1.1], "600 K": [0.56, 0.58, 0.69, 1.1], "900 K": [0.82, 0.83, 0.9, 1.2]}, "seebeck_mass_in_electron_masses": {"300 K": [0.48, 0.49, 0.73, 2.1], "600 K": [0.78, 0.81, 1.1, 2.0], "900 K": [1.2, 1.3, 1.4, 2.0]}, "highest_power_factor_over_relaxation_time_1e10_W_per_m_K2_s": {"300 K": 10, "600 K": 31, "900 K": 49}, "doping_at_that_power_factor_per_cm3": {"300 K": 1e+21, "600 K": 1e+21, "900 K": 1e+21}, "seebeck_coefficient_at_that_power_factor_microvolt_per_K": {"300 K": -62, "600 K": -111, "900 K": -146}, "with_a_coefficient_of_at_least_100_microvolt_per_K": {"highest_power_factor_over_relaxation_time_1e10_W_per_m_K2_s": {"300 K": 4.5}, "doping_at_that_power_factor_per_cm3": {"300 K": 8e+19}, "seebeck_coefficient_at_that_power_factor_microvolt_per_K": {"300 K": -101}}, "gap_of_these_bands_eV": 2.03}, "ground_state": {"method": "r²SCAN+rVV10", "program": "dft", "energy_above_hull_meV_per_atom": 598, "magnetic_order": "none"}, "notes_on_the_results": {"notes": ["The bands are r²SCAN's, corrected by a fit to HSE06's own levels at 36 k-points. Near the edges the fit misses a point that is left out of it by about 5 meV, on average.", "The bands have a gap of 2.03 eV, against a gap of 1.09 eV in r²SCAN with spin–orbit coupling.", "Within 0.3 eV of their bottom, the conduction bands have minima at Γ (one valley) and at a point near k = (0, 0, 0.52) (2 valleys, 0.17 eV higher). Here k is in the reciprocal axes of the conventional cell. Valleys with a barrier of under 15 meV between them count as one.", "The highest power factor is sought among the dopings of 10¹⁷ to 10²¹ per cm³ that give the coefficient the carriers' own sign, and leave the Fermi level within 0.5 eV of the gap. At 300, 600 and 900 K it is still rising at one of those limits. At 300 K its coefficient is under 100 μV/K in size, so the carriers' own conduction of heat would leave a poor thermoelectric.", "The remaining notes are on the crystal's structure and ground state.", "The crystal's relaxation began in space group I4_1/a with 16 atoms in the primitive cell, and ended within 0.03 Å of the higher symmetry of space group I4_1/amd.", "The crystal's strongest bonds, judged by their lengths, formed chains before its relaxation, and now form a three-dimensional network.", "At its size, the gap in r²SCAN+rVV10 is typically 20 to 40% too narrow, by our tests, and can be under half the real one."], "on_the_method": {"known_error": "In our only tests with gaps over 1 eV in r²SCAN, on three oxides and TiCoSb, whose gaps reach 2.2 eV, it fell short of all 14 measured coefficients, typically by a third."}}, "run_times": {"this_property": ["r²SCAN single point, 2 runs (16 atoms): 5 s (45 k-points) and 14 s (256 k-points) on 4 vCPUs (Intel Xeon).", "r²SCAN single point with band energies, 2 runs (16 atoms, 45 k-points): 4 s (bands at 3 k-points) and 13 s (bands at 60 k-points) on 4 vCPUs (AMD EPYC 9R45).", "r²SCAN+SOC single point with band energies, 6 runs (16 atoms, 45 k-points): from 5 s (bands at 6 k-points) to 17 s (bands at 61 k-points) on 16 vCPUs (AMD EPYC), summing to 71 s.", "Gaussian-process model of a hybrid's correction to the bands, 3 runs: 1 s each on 4 vCPUs (Intel Xeon), summing to 3 s.", "HSE06+SOC single point with band energies, 2 runs (16 atoms, 3×3×3 k-mesh, light settings): 89 s (bands at 12 k-points) and 1.9 min (bands at 18 k-points) on 16 vCPUs (AMD EPYC).", "BoltzTraP2, band interpolation and Boltzmann transport (16 atoms, 9 bands, 120 irreducible k-points): 5 s on 4 vCPUs (Intel Xeon).", "BoltzTraP2, band interpolation and search for valleys (16 atoms, 9 bands, 120 irreducible k-points): 2 s on 4 vCPUs (Intel Xeon).", "Together these used 76 vCPU-minutes."]}}